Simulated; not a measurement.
{"material": "amorphous SiO₂/largely crystalline HfO₂ with an oxide layer of 75% Ga and 25% Nd", "family": "dipole layers between amorphous silica and largely crystalline hafnia", "design": {"dopant": "Ga", "codopant": "Nd", "share": 25}, "added_cations_1e14_per_cm2": {"Ga": 5.44, "Nd": 1.81}, "method": "Learned potentials made this structure. NEP89 quenched the two films, and PET-MAD relaxed them, and then, with every mass set to 25 u, melted the middle of the stack at 5000 K, held it at 3200 K for 4.5 ps, cooled it to 1400 K in 9 ps and then to 100 K, and relaxed it. r²SCAN in our DFT code at 500 eV (PAW, Γ point, dipole correction) then relaxed it for up to 12 steps, towards 0.12 eV/Å. Atoms tagged 0 stayed where the potentials put them, and those tagged 2 moved as one body. The undoped stacks' and crystalline oxides' values were calculated beforehand in our DFT code, with the same PAW files. A threshold shift is the vacuum step of a blank, which is the same stack with a layer of HfO₂, less this stack's. The learned potential is poor for open 4f shells, so it melted La in place of Nd, and only the DFT relaxation tells the two apart. There Nd is trivalent, with its 4f electrons held in the core, so their levels are left out of the gap.", "check_against_measurements": "This method missed its check: for six elements, differences between mean shifts were 0.32 V off, where 0.25 was allowed and predicting no change gives 0.44. That supports a large change's direction, and not its size. The other quantities are unchecked. No measured shift was compared for Ga. No measured shift was compared for Nd.", "limits": "There is no silicon channel, gate metal or fixed charge, and the layer was put at the interface by hand. The potentials have no explicit long-range electrostatics. PET-MAD's energies favour large dipoles more than r²SCAN's do, so it probably exaggerates differences between layers. The slab's free faces can set its gap. The melt's height is fixed by an assumed volume for each oxide, which the added thickness mostly repeats.", "note": "This is one small glass. Its step scatters from glass to glass by 0.6 to 1.2 V, depending on the layer, so only the mean of many is a prediction. A state's shares are as our DFT code divides it among the atoms, and another division would give other shares.", "caution": "Some of these results are doubtful; see the notes after them.", "zero_of_the_shifts": "The blank only adds HfO₂ to HfO₂, which should shift nothing, yet its vacuum step lies 0.26 ± 0.05 V from that of the stack with no layer, for an unknown cause. So the zero of these shifts is unsure by about that much, and those from the blank were mostly more negative than the measured ones. This layer's mean shift is negative from the blank and positive from the stack with no layer, so the calculation doesn't show which way it moves a threshold.", "threshold_shift_of_all_cells_V": {"mean": -0.177, "standard_error": 0.075, "cells": 128, "mean_from_the_stack_with_no_layer": 0.088}, "r2SCAN": {"vacuum_step_hafnia_less_silica_eV": -1.423, "slab_gap_eV": 3.766, "highest_filled_state_shares": {"O": 0.94, "Si": 0.0, "Hf": 0.01, "Ga": 0.01, "Nd": 0.03}, "lowest_empty_state_shares": {"O": 0.52, "Si": 0.01, "Hf": 0.31, "Ga": 0.15, "Nd": 0.01}, "threshold_shift_V": 0.416, "largest_force_left_eV_per_angstrom": 0.522, "dopants": {"Ga": {"effective_coordination_number": 4.09, "oxygen_bond_angstrom": 1.858, "share_of_its_oxygens_on_Si": 0.25, "share_of_its_oxygens_on_Hf": 0.65}, "Nd": {"effective_coordination_number": 4.5, "oxygen_bond_angstrom": 2.355, "share_of_its_oxygens_on_Si": 0.64, "share_of_its_oxygens_on_Hf": 0.45}}, "Si_O_Si_bridges": 43, "oxygens_on_one_Si": 10, "O_O_bonds": 0}, "structure_from_the_learned_potentials": {"cell_angstrom": [10.5, 10.5, 29.0], "elements": "O Si O Si O O O O O O Si O Si O O O O Si O Si O O O Si O O Si O O O O Si Si Si O O Si O Si O O O O O O O Si Si Si O Si O Si Si O Si O O O O Si O Si Si O O O O O O Si O O Hf O O Hf Hf Hf Hf O Hf O O Hf O Hf Hf Hf Hf O Hf O O O Hf O O Hf Hf O O O O O O O O O O O Hf Hf O O O O O Hf O Hf Hf O Hf Hf O O O Hf O O O O O O O Hf O O O O O O O O O O Ga O Nd Ga O Ga O Ga Nd Ga O Ga O O O O O", "tags": "01110011101001001010010001100110000011100011000111010000011110111111101121121222211212222111122112211222212212121121222121121112222112111112121111111111111111111111", "positions_angstrom": [[3.092, 1.121, 7.707], [0.47, 8.484, 11.835], [5.346, 5.684, 9.91], [5.888, 9.038, 10.989], [2.183, 6.984, 5.916], [3.866, 6.94, 7.956], [1.491, 2.174, 9.678], [10.486, 7.496, 10.618], [2.748, 0.994, 11.685], [9.058, 6.115, 8.625], [2.889, 9.999, 10.955], [5.565, 9.463, 7.548], [1.804, 0.98, 8.672], [0.492, 5.0, 10.069], [3.583, 2.873, 5.893], [0.832, 9.074, 6.554], [8.875, 1.307, 10.298], [8.568, 6.41, 7.115], [2.123, 10.145, 9.54], [7.041, 9.083, 8.11], [3.903, 4.361, 8.19], [4.902, 5.382, 15.829], [1.005, 6.893, 8.227], [4.42, 4.039, 6.676], [9.868, 6.897, 6.225], [5.333, 7.668, 11.611], [7.238, 10.463, 13.394], [9.535, 0.22, 5.546], [8.294, 2.97, 8.175], [0.26, 1.89, 12.049], [4.503, 9.905, 10.795], [8.001, 0.454, 6.079], [0.483, 0.132, 6.281], [3.167, 1.306, 6.102], [6.786, 10.088, 5.341], [8.024, 4.979, 6.492], [1.76, 5.039, 11.088], [7.187, 5.822, 11.823], [7.884, 4.383, 12.225], [7.524, 7.674, 7.356], [7.779, 2.079, 5.9], [0.487, 0.898, 7.728], [6.809, 8.842, 9.672], [6.762, 3.416, 12.815], [7.997, 10.326, 7.608], [5.934, 3.531, 6.882], [3.774, 6.914, 6.312], [7.991, 2.616, 9.784], [1.633, 2.138, 11.283], [2.094, 8.833, 11.737], [7.532, 3.424, 6.824], [4.641, 5.256, 12.431], [3.947, 5.738, 9.063], [5.308, 9.598, 5.952], [4.627, 8.132, 5.6], [0.841, 7.464, 6.703], [4.285, 0.281, 5.534], [6.428, 2.328, 10.031], [6.9, 9.73, 11.99], [10.163, 9.87, 11.599], [9.522, 0.855, 11.716], [4.343, 5.45, 5.848], [10.47, 6.393, 9.401], [5.64, 6.097, 11.469], [8.494, 3.802, 10.821], [1.407, 5.694, 12.458], [2.371, 3.558, 11.53], [2.847, 5.857, 10.217], [8.533, 0.9, 12.995], [1.712, 0.873, 5.469], [9.106, 4.607, 15.042], [7.721, 4.923, 15.872], [3.774, 3.183, 21.652], [9.072, 10.314, 19.494], [2.572, 1.446, 20.059], [8.974, 8.43, 23.607], [4.305, 6.432, 19.57], [10.271, 3.179, 23.235], [2.36, 8.431, 22.134], [5.023, 3.179, 23.236], [6.494, 10.179, 21.845], [6.575, 1.436, 18.119], [10.292, 8.884, 18.829], [9.023, 6.678, 21.649], [1.088, 1.728, 18.551], [8.974, 1.432, 23.607], [10.271, 6.678, 23.235], [10.272, 10.178, 23.236], [7.608, 1.429, 22.131], [3.929, 3.106, 19.519], [3.023, 6.184, 17.991], [6.282, 4.694, 17.241], [9.686, 3.18, 15.512], [9.023, 10.178, 21.65], [3.725, 8.432, 23.61], [5.21, 1.884, 15.219], [5.939, 0.938, 13.589], [3.724, 4.936, 23.611], [2.358, 4.932, 22.135], [6.31, 8.466, 17.911], [10.202, 5.857, 15.278], [0.915, 4.929, 23.657], [3.724, 1.432, 23.609], [8.974, 4.931, 23.608], [1.246, 6.681, 21.846], [2.508, 3.226, 18.085], [9.025, 3.179, 21.649], [6.168, 8.428, 23.655], [7.497, 3.268, 18.162], [6.496, 3.179, 21.846], [0.206, 3.672, 18.752], [5.022, 10.178, 23.236], [3.394, 9.733, 16.496], [7.899, 8.466, 20.022], [6.167, 1.429, 23.658], [7.738, 1.43, 19.975], [1.245, 3.179, 21.848], [1.246, 10.181, 21.847], [7.609, 4.929, 22.131], [5.85, 6.487, 18.152], [2.358, 1.43, 22.135], [9.007, 6.903, 19.307], [2.554, 8.452, 19.872], [7.608, 8.43, 22.132], [3.833, 10.23, 19.545], [2.704, 4.928, 20.093], [4.993, 10.305, 17.704], [3.774, 10.18, 21.651], [5.022, 6.678, 23.235], [6.495, 6.679, 21.844], [3.774, 6.682, 21.651], [8.308, 5.067, 19.871], [0.443, 6.41, 18.713], [0.916, 8.43, 23.659], [10.059, 0.089, 15.632], [5.066, 8.457, 19.525], [8.978, 3.115, 19.526], [5.211, 4.6, 19.411], [10.42, 1.329, 20.101], [0.916, 1.428, 23.659], [5.084, 1.438, 19.594], [6.167, 4.928, 23.657], [2.372, 0.082, 18.019], [1.976, 8.228, 16.67], [5.193, 2.836, 17.155], [2.707, 6.14, 14.754], [7.549, 9.411, 14.552], [3.575, 6.706, 16.306], [4.221, 3.176, 14.135], [9.387, 8.579, 15.589], [0.968, 6.346, 14.038], [7.57, 10.121, 18.041], [4.132, 4.992, 14.17], [8.153, 7.452, 17.569], [9.067, 1.546, 16.031], [5.052, 2.535, 11.77], [1.396, 8.03, 18.463], [0.22, 7.959, 13.376], [1.582, 4.918, 18.587], [7.141, 1.493, 16.068], [8.968, 4.676, 13.397], [4.73, 8.186, 16.414], [3.722, 0.616, 15.231], [9.57, 1.431, 17.9]]}, "structure_after_r2SCAN": {"cell_angstrom": [10.5, 10.5, 29.0], "elements": "O Si O Si O O O O O O Si O Si O O O O Si O Si O O O Si O O Si O O O O Si Si Si O O Si O Si O O O O O O O Si Si Si O Si O Si Si O Si O O O O Si O Si Si O O O O O O Si O O Hf O O Hf Hf Hf Hf O Hf O O Hf O Hf Hf Hf Hf O Hf O O O Hf O O Hf Hf O O O O O O O O O O O Hf Hf O O O O O Hf O Hf Hf O Hf Hf O O O Hf O O O O O O O Hf O O O O O O O O O O Ga O Nd Ga O Ga O Ga Nd Ga O Ga O O O O O", "tags": "01110011101001001010010001100110000011100011000111010000011110111111101121121222211212222111122112211222212212121121222121121112222112111112121111111111111111111111", "positions_angstrom": [[3.092, 1.121, 7.707], [0.519, 8.61, 11.678], [5.425, 5.737, 9.742], [5.91, 9.097, 11.022], [2.183, 6.984, 5.916], [3.866, 6.94, 7.956], [1.455, 2.155, 9.691], [10.491, 7.551, 10.562], [2.757, 1.034, 11.679], [9.058, 6.115, 8.625], [2.956, 10.069, 10.928], [5.565, 9.463, 7.548], [1.804, 0.98, 8.672], [0.519, 5.032, 10.074], [3.583, 2.873, 5.893], [0.832, 9.074, 6.554], [8.788, 1.39, 10.334], [8.568, 6.41, 7.115], [2.172, 10.151, 9.519], [7.041, 9.083, 8.11], [3.903, 4.361, 8.19], [5.194, 5.97, 15.434], [1.005, 6.893, 8.227], [4.42, 4.039, 6.676], [9.868, 6.897, 6.225], [5.268, 7.695, 11.466], [7.166, 10.561, 13.517], [9.535, 0.22, 5.546], [8.294, 2.97, 8.175], [0.238, 1.96, 12.058], [4.572, 10.024, 10.806], [8.001, 0.454, 6.079], [0.483, 0.132, 6.281], [3.167, 1.306, 6.102], [6.786, 10.088, 5.341], [8.024, 4.979, 6.492], [1.791, 5.055, 11.08], [7.248, 5.981, 11.656], [7.988, 4.579, 12.111], [7.524, 7.674, 7.356], [7.779, 2.079, 5.9], [0.487, 0.898, 7.728], [6.872, 8.981, 9.715], [6.943, 3.576, 12.776], [7.997, 10.326, 7.608], [5.934, 3.531, 6.882], [3.774, 6.914, 6.312], [7.971, 2.723, 9.791], [1.629, 2.163, 11.294], [2.16, 8.871, 11.667], [7.532, 3.424, 6.824], [4.732, 5.255, 12.2], [3.947, 5.738, 9.063], [5.308, 9.598, 5.952], [4.627, 8.132, 5.6], [0.841, 7.464, 6.703], [4.285, 0.281, 5.534], [6.403, 2.527, 10.08], [6.81, 9.604, 12.25], [10.218, 9.984, 11.422], [9.509, 0.92, 11.695], [4.343, 5.45, 5.848], [10.472, 6.403, 9.388], [5.708, 6.164, 11.28], [8.572, 3.936, 10.726], [1.477, 5.698, 12.457], [2.399, 3.573, 11.498], [2.89, 5.877, 10.234], [8.521, 0.818, 12.983], [1.712, 0.873, 5.469], [9.313, 5.066, 14.797], [7.961, 5.544, 15.559], [4.158, 3.988, 21.201], [9.386, 11.034, 19.063], [2.913, 2.286, 19.583], [9.359, 9.234, 23.156], [4.605, 7.368, 19.049], [10.656, 3.983, 22.784], [2.744, 9.236, 21.683], [5.408, 3.984, 22.785], [6.879, 10.984, 21.393], [6.911, 2.175, 17.792], [10.606, 9.548, 18.527], [9.408, 7.483, 21.198], [1.381, 2.478, 18.126], [9.358, 2.236, 23.155], [10.655, 7.483, 22.783], [10.657, 10.983, 22.784], [7.992, 2.234, 21.68], [4.283, 3.9, 19.0], [3.259, 7.068, 17.54], [6.535, 5.41, 16.917], [9.874, 3.63, 15.22], [9.408, 10.983, 21.198], [4.11, 9.237, 23.159], [5.279, 2.207, 15.218], [5.925, 1.109, 13.598], [4.109, 5.74, 23.16], [2.743, 5.737, 21.684], [6.634, 9.269, 16.968], [10.445, 6.236, 15.141], [1.3, 5.734, 23.206], [4.109, 2.237, 23.158], [9.359, 5.735, 23.156], [1.63, 7.486, 21.395], [2.808, 4.023, 17.61], [9.409, 3.984, 21.197], [6.552, 9.233, 23.204], [7.818, 3.995, 17.775], [6.881, 3.983, 21.395], [0.47, 4.395, 18.211], [5.407, 10.983, 22.785], [3.323, 10.346, 16.005], [8.282, 9.256, 19.65], [6.551, 2.234, 23.206], [8.108, 2.204, 19.557], [1.63, 3.984, 21.396], [1.63, 10.986, 21.396], [7.994, 5.734, 21.68], [6.078, 7.351, 17.514], [2.742, 2.235, 21.684], [9.309, 7.691, 18.932], [2.937, 9.128, 19.429], [7.992, 9.234, 21.68], [4.163, 11.006, 19.04], [3.033, 5.713, 19.617], [5.159, 11.254, 16.905], [4.158, 10.985, 21.2], [5.406, 7.483, 22.784], [6.879, 7.483, 21.393], [4.159, 7.487, 21.2], [8.591, 5.839, 19.466], [0.718, 7.098, 18.373], [1.301, 9.234, 23.208], [10.206, 0.519, 15.168], [5.362, 9.362, 18.733], [9.303, 3.91, 19.115], [5.508, 5.488, 18.924], [10.739, 2.15, 19.673], [1.301, 2.233, 23.208], [5.398, 2.136, 19.19], [6.551, 5.733, 23.206], [2.59, 0.749, 17.662], [1.839, 8.938, 16.203], [5.428, 3.562, 16.972], [2.944, 6.601, 14.466], [7.414, 9.711, 14.908], [3.947, 7.302, 15.847], [4.38, 3.542, 14.132], [9.789, 8.958, 15.366], [1.183, 6.651, 13.894], [7.759, 10.818, 17.719], [4.274, 5.317, 13.965], [8.467, 8.209, 17.155], [9.278, 1.98, 15.64], [5.105, 2.718, 11.871], [1.684, 8.688, 18.083], [0.275, 8.161, 13.23], [1.866, 5.643, 18.15], [7.354, 2.123, 15.752], [9.125, 5.073, 13.163], [4.762, 8.935, 15.786], [3.513, 1.244, 14.794], [9.924, 1.934, 17.457]]}, "notes_on_the_results": {"known_limit": "Where our DFT code holds a lanthanide's 4f shell in the core, it uses pslibrary's PAW files with an added f projector. That projector was set by agreement with VASP, so a repeat in VASP isn't wholly independent. "}, "run_times": ["melt and quench of 2 cells with the learned potential PET-MAD, 64 runs (164 atoms): 2,640 to 5,559 s each on 4 vCPUs (AMD EPYC, Intel Xeon).", "r²SCAN relaxation in our DFT code, 128 runs (164 atoms): 117 to 1,167 s each on 16 vCPUs (AMD EPYC, Intel Xeon).", "HSE06 single point in our DFT code, 4 runs (164 atoms): 481 to 775 s each on 16 vCPUs (AMD EPYC, Intel Xeon)."]}